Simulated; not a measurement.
{"series": "The ions of TaCl₅₋ₙBrₙ, in the gas", "what_changes": "the number of Cl ligands that Br replaces, n", "about": "These values are gathered from the members' own records, and the series may have further members that aren't given here. A pair of members is compared in the methods that have both. The methods disagree on it if two put it in opposite orders, each by more than any stated margin, and it's otherwise too close to tell if one is within that margin. Signs are counted likewise. A percentage is null where the mean size is within the margin. Agreement between methods doesn't show that they're right.", "quantities": [{"quantity": "the vertical ionisation energy, in eV", "methods_and_checks": ["Single points in PySCF, in a triple-zeta basis with diffuse functions (quadruple zeta for CCSD(T)), on ωB97X-D3(BJ) structures, with a shared spin–orbit shift and, unless the value is vertical, zero-point energy. A member may never have been made. The check that follows covers only the members that are marked as within it. On 24 measured vertical ionisation energies of transition metals' compounds (d⁰ and d¹⁰ halides and oxides, metallocenes and two carbonyls), ωB97M-V is off by a mean of 0.22 eV (2.3%), which passes the limit of 5% that was set beforehand, as do its trends."], "members": [{"member": "TaCl5", "ωB97M-V": 11.37, "PBE0-D3(BJ)": 10.91, "r²SCAN-D4": 10.59, "B2GP-PLYP-D3(BJ)": 11.3, "CCSD(T)": 11.32}, {"member": "TaCl4Br", "ωB97M-V": 10.79, "PBE0-D3(BJ)": 10.53, "r²SCAN-D4": 10.3, "B2GP-PLYP-D3(BJ)": 10.72, "CCSD(T)": 10.8}, {"member": "TaCl3Br2", "ωB97M-V": 10.71, "PBE0-D3(BJ)": 10.34, "r²SCAN-D4": 10.09, "B2GP-PLYP-D3(BJ)": 10.62, "CCSD(T)": 10.69}, {"member": "TaCl2Br3", "ωB97M-V": 10.31, "PBE0-D3(BJ)": 10.0, "r²SCAN-D4": 9.8, "B2GP-PLYP-D3(BJ)": 10.22, "CCSD(T)": 10.29}, {"member": "TaClBr4", "ωB97M-V": 10.23, "PBE0-D3(BJ)": 9.91, "r²SCAN-D4": 9.68, "B2GP-PLYP-D3(BJ)": 10.12, "CCSD(T)": 10.19}, {"member": "TaBr5", "ωB97M-V": 10.16, "PBE0-D3(BJ)": 9.73, "r²SCAN-D4": 9.49, "B2GP-PLYP-D3(BJ)": 10.02, "CCSD(T)": 10.04}], "agreement": {"margin": 0.05, "all methods": {"on_each_member's_sign": {"agree": 6, "disagree": 0}, "on_each_pair's_order": {"agree": 15, "disagree": 0}}, "PBE0-D3(BJ) against ωB97M-V": {"on_each_member's_sign": {"agree": 6, "disagree": 0}, "on_each_pair's_order": {"agree": 15, "disagree": 0}, "mean_difference": -0.358, "mean_absolute_difference_as_percent_of_the_mean_size": 3.4, "mean_absolute_difference_in_changes_between_members_as_percent_of_their_mean_size": 17.3}, "r²SCAN-D4 against ωB97M-V": {"on_each_member's_sign": {"agree": 6, "disagree": 0}, "on_each_pair's_order": {"agree": 15, "disagree": 0}, "mean_difference": -0.603, "mean_absolute_difference_as_percent_of_the_mean_size": 5.7, "mean_absolute_difference_in_changes_between_members_as_percent_of_their_mean_size": 24.6}, "B2GP-PLYP-D3(BJ) against ωB97M-V": {"on_each_member's_sign": {"agree": 6, "disagree": 0}, "on_each_pair's_order": {"agree": 15, "disagree": 0}, "mean_difference": -0.095, "mean_absolute_difference_as_percent_of_the_mean_size": 0.9, "mean_absolute_difference_in_changes_between_members_as_percent_of_their_mean_size": 5.8}, "CCSD(T) against ωB97M-V": {"on_each_member's_sign": {"agree": 6, "disagree": 0}, "on_each_pair's_order": {"agree": 15, "disagree": 0}, "mean_difference": -0.04, "mean_absolute_difference_as_percent_of_the_mean_size": 0.4, "mean_absolute_difference_in_changes_between_members_as_percent_of_their_mean_size": 9.3}}}, {"quantity": "the adiabatic ionisation energy, in eV", "methods_and_checks": ["Single points in PySCF, in a triple-zeta basis with diffuse functions (quadruple zeta for CCSD(T)), on ωB97X-D3(BJ) structures, with a shared spin–orbit shift and, unless the value is vertical, zero-point energy. A member may never have been made. Each ion has the lowest form that any start reached. Other isomers weren't searched for, and may lie lower. The check that follows covers only the members that are marked as within it. On 23 measured adiabatic ionisation energies of transition metals' compounds (small oxides, carbonyls, Cp compounds and three monofluorides), ωB97M-V is off by a mean of 0.22 eV (2.9%), which passes the limit of 5% that was set beforehand, as do its trends."], "members": [{"member": "TaCl5", "ωB97M-V": 10.29, "PBE0-D3(BJ)": 10.12, "r²SCAN-D4": 10.08, "B2GP-PLYP-D3(BJ)": 10.24, "CCSD(T)": 10.32}, {"member": "TaCl4Br", "ωB97M-V": 9.78, "PBE0-D3(BJ)": 9.68, "r²SCAN-D4": 9.66, "B2GP-PLYP-D3(BJ)": 9.79, "CCSD(T)": 9.85}, {"member": "TaCl3Br2", "note": "TaCl3Br2⁺ has 1 new Br–Br contact at a bonding distance (2.76 Å). So this value isn't comparable with an intact ion's.", "ωB97M-V": 9.5, "PBE0-D3(BJ)": 9.37, "r²SCAN-D4": 9.36, "B2GP-PLYP-D3(BJ)": 9.48, "CCSD(T)": 9.55}, {"member": "TaCl2Br3", "note": "TaCl2Br3⁺ has 1 new Br–Br contact at a bonding distance (2.76 Å). So this value isn't comparable with an intact ion's.", "ωB97M-V": 9.41, "PBE0-D3(BJ)": 9.28, "r²SCAN-D4": 9.27, "B2GP-PLYP-D3(BJ)": 9.37, "CCSD(T)": 9.45}, {"member": "TaClBr4", "note": "TaClBr4⁺ has 1 new Br–Br contact at a bonding distance (2.76 Å). So this value isn't comparable with an intact ion's.", "ωB97M-V": 9.36, "PBE0-D3(BJ)": 9.21, "r²SCAN-D4": 9.2, "B2GP-PLYP-D3(BJ)": 9.3, "CCSD(T)": 9.38}, {"member": "TaBr5", "note": "TaBr5⁺ has 1 new Br–Br contact at a bonding distance (2.75 Å). So this value isn't comparable with an intact ion's.", "ωB97M-V": 9.3, "PBE0-D3(BJ)": 9.14, "r²SCAN-D4": 9.13, "B2GP-PLYP-D3(BJ)": 9.22, "CCSD(T)": 9.31}], "agreement": {"margin": 0.05, "all methods": {"on_each_member's_sign": {"agree": 6, "disagree": 0}, "on_each_pair's_order": {"agree": 14, "disagree": 0, "too_close_to_tell": 1}}, "PBE0-D3(BJ) against ωB97M-V": {"on_each_member's_sign": {"agree": 6, "disagree": 0}, "on_each_pair's_order": {"agree": 14, "disagree": 0, "too_close_to_tell": 1}, "mean_difference": -0.14, "mean_absolute_difference_as_percent_of_the_mean_size": 1.5, "mean_absolute_difference_in_changes_between_members_as_percent_of_their_mean_size": 7.3}, "r²SCAN-D4 against ωB97M-V": {"on_each_member's_sign": {"agree": 6, "disagree": 0}, "on_each_pair's_order": {"agree": 14, "disagree": 0, "too_close_to_tell": 1}, "mean_difference": -0.157, "mean_absolute_difference_as_percent_of_the_mean_size": 1.6, "mean_absolute_difference_in_changes_between_members_as_percent_of_their_mean_size": 8.9}, "B2GP-PLYP-D3(BJ) against ωB97M-V": {"on_each_member's_sign": {"agree": 6, "disagree": 0}, "on_each_pair's_order": {"agree": 14, "disagree": 0, "too_close_to_tell": 1}, "mean_difference": -0.04, "mean_absolute_difference_as_percent_of_the_mean_size": 0.5, "mean_absolute_difference_in_changes_between_members_as_percent_of_their_mean_size": 9.2}, "CCSD(T) against ωB97M-V": {"on_each_member's_sign": {"agree": 6, "disagree": 0}, "on_each_pair's_order": {"agree": 14, "disagree": 0, "too_close_to_tell": 1}, "mean_difference": 0.0367, "mean_absolute_difference_as_percent_of_the_mean_size": 0.4, "mean_absolute_difference_in_changes_between_members_as_percent_of_their_mean_size": 6.3}}}, {"quantity": "the adiabatic electron affinity, in eV", "methods_and_checks": ["Single points in PySCF, in a triple-zeta basis with diffuse functions (quadruple zeta for CCSD(T)), on ωB97X-D3(BJ) structures, with a shared spin–orbit shift and, unless the value is vertical, zero-point energy. A member may never have been made. Each ion has the lowest form that any start reached. Other isomers weren't searched for, and may lie lower. The check that follows covers only the members that are marked as within it. On 36 measured adiabatic electron affinities of transition metals' compounds (mostly oxides and carbonyls, with only two halides), ωB97M-V is off by a mean of 0.20 eV (9.8%), which passes the limit of 12% that was set beforehand, as do its trends."], "members": [{"member": "TaCl5", "ωB97M-V": 2.74, "PBE0-D3(BJ)": 2.5, "r²SCAN-D4": 2.35, "B2GP-PLYP-D3(BJ)": 2.47, "CCSD(T)": 2.59}, {"member": "TaCl4Br", "ωB97M-V": 2.78, "PBE0-D3(BJ)": 2.53, "r²SCAN-D4": 2.38, "B2GP-PLYP-D3(BJ)": 2.48, "CCSD(T)": 2.63}, {"member": "TaCl3Br2", "ωB97M-V": 2.85, "PBE0-D3(BJ)": 2.59, "r²SCAN-D4": 2.44, "B2GP-PLYP-D3(BJ)": 2.53, "CCSD(T)": 2.7}, {"member": "TaCl2Br3", "ωB97M-V": 2.89, "PBE0-D3(BJ)": 2.62, "r²SCAN-D4": 2.47, "B2GP-PLYP-D3(BJ)": 2.55, "CCSD(T)": 2.73}, {"member": "TaClBr4", "ωB97M-V": 2.96, "PBE0-D3(BJ)": 2.69, "r²SCAN-D4": 2.54, "B2GP-PLYP-D3(BJ)": 2.6, "CCSD(T)": 2.8}, {"member": "TaBr5", "ωB97M-V": 3.0, "PBE0-D3(BJ)": 2.71, "r²SCAN-D4": 2.56, "B2GP-PLYP-D3(BJ)": 2.62, "CCSD(T)": 2.83}], "agreement": {"margin": 0.05, "all methods": {"on_each_member's_sign": {"agree": 6, "disagree": 0}, "on_each_pair's_order": {"agree": 10, "disagree": 0, "too_close_to_tell": 5}}, "PBE0-D3(BJ) against ωB97M-V": {"on_each_member's_sign": {"agree": 6, "disagree": 0}, "on_each_pair's_order": {"agree": 12, "disagree": 0, "too_close_to_tell": 3}, "mean_difference": -0.263, "mean_absolute_difference_as_percent_of_the_mean_size": 9.2, "mean_absolute_difference_in_changes_between_members_as_percent_of_their_mean_size": 17.0}, "r²SCAN-D4 against ωB97M-V": {"on_each_member's_sign": {"agree": 6, "disagree": 0}, "on_each_pair's_order": {"agree": 12, "disagree": 0, "too_close_to_tell": 3}, "mean_difference": -0.413, "mean_absolute_difference_as_percent_of_the_mean_size": 14.4, "mean_absolute_difference_in_changes_between_members_as_percent_of_their_mean_size": 17.0}, "B2GP-PLYP-D3(BJ) against ωB97M-V": {"on_each_member's_sign": {"agree": 6, "disagree": 0}, "on_each_pair's_order": {"agree": 10, "disagree": 0, "too_close_to_tell": 5}, "mean_difference": -0.328, "mean_absolute_difference_as_percent_of_the_mean_size": 11.4, "mean_absolute_difference_in_changes_between_members_as_percent_of_their_mean_size": 39.9}, "CCSD(T) against ωB97M-V": {"on_each_member's_sign": {"agree": 6, "disagree": 0}, "on_each_pair's_order": {"agree": 12, "disagree": 0, "too_close_to_tell": 3}, "mean_difference": -0.157, "mean_absolute_difference_as_percent_of_the_mean_size": 5.5, "mean_absolute_difference_in_changes_between_members_as_percent_of_their_mean_size": 7.4}}}, {"quantity": "the peak of the total cross section for ionisation by electrons, in Å²", "methods_and_checks": ["The binary-encounter-Bethe (BEB) model, on PySCF's Hartree–Fock orbitals with its threshold moved to DFT's ionisation energy, or on G₀W₀'s levels from ωB97X-D3(BJ). Both have core potentials beyond Ne. On 1 measured peak cross section of a transition metal's compound, BEB on Hartree–Fock's levels is off by 0.30 Å² (2.0%), but that is too few to judge."], "members": [{"member": "TaCl5", "BEB on Hartree–Fock's levels": 18.2, "BEB on G₀W₀'s levels": 21.0}, {"member": "TaCl4Br", "BEB on Hartree–Fock's levels": 18.9, "BEB on G₀W₀'s levels": 21.9}, {"member": "TaCl3Br2", "BEB on Hartree–Fock's levels": 19.7, "BEB on G₀W₀'s levels": 22.9}, {"member": "TaCl2Br3", "BEB on Hartree–Fock's levels": 20.6, "BEB on G₀W₀'s levels": 23.9}, {"member": "TaClBr4", "BEB on Hartree–Fock's levels": 21.7, "BEB on G₀W₀'s levels": 24.9}, {"member": "TaBr5", "BEB on Hartree–Fock's levels": 22.7, "BEB on G₀W₀'s levels": 26.0}], "agreement": {"BEB on G₀W₀'s levels against BEB on Hartree–Fock's levels": {"on_each_member's_sign": {"agree": 6, "disagree": 0}, "on_each_pair's_order": {"agree": 15, "disagree": 0}, "mean_difference": 3.13, "mean_absolute_difference_as_percent_of_the_mean_size": 15.4, "mean_absolute_difference_in_changes_between_members_as_percent_of_their_mean_size": 10.7}}}, {"quantity": "the mean static electronic polarisability, in Å³", "methods_and_checks": ["ωB97M-V without its VV10 term, in PySCF, with all electrons in x2c-TZVPPall and diffuse functions. The polarisability is the electronic part alone, from the dipole in small static fields. The check that follows covers only the members that are marked as within it. On 16 measured polarisabilities (of hydrides, halides, three metallocenes and OsO4), ωB97M-V is off by a mean of 0.31 Å³ (3.6%), which passes the limit of 6% that was set beforehand, as do its trends."], "members": [{"member": "TaCl5", "ωB97M-V": 17.2}, {"member": "TaCl4Br", "ωB97M-V": 18.3}, {"member": "TaCl3Br2", "ωB97M-V": 19.5}, {"member": "TaCl2Br3", "ωB97M-V": 20.7}, {"member": "TaClBr4", "ωB97M-V": 21.9}, {"member": "TaBr5", "ωB97M-V": 23.2}]}]}